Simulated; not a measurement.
{"formula": "Hf15In4Al", "space_group": "P4/mmm", "property": "optical response and colour of a metal", "method": {"name": "r²SCAN", "program": "dft", "known_error": "In our tests on 21 metals, its reflectance near 633 nm missed the measured one by 4 percentage points in the median, but by 19 to 28 in copper, TiN and AuAl₂, and in an earlier test by 38 in VN."}, "notes": ["The spectrum is that of independent particles, without local fields or spin–orbit coupling. The free electrons' damping isn't calculated, but taken as 0.1 eV. The transitions between bands are smeared by 0.1 eV, and their lifetimes, which would smooth peaks and dips, are left out.", "A reflectance is a flat surface's at normal incidence, and the colour is that of its mirror reflection in daylight. They and ε are means over polarisations. The film is free-standing and has that mean ε, and the sunlight is AM1.5G. The sphere is far smaller than the wavelength, and a value for a range is a mean over photon energy. The dip is the lowest clear local minimum from 390 to 750 nm, and its place is only rough.", "The lowest plasmon is taken as the first energy at which ε₁ rises through zero with an ε₂ under 2, or under 5 if that zero is sharp. The strongest peak of energy loss can lie far higher. Over 8 eV ε₁ often grazes zero, so the plasmon can be many eV wide, and another zero could have counted. Its energy hasn't been tested against measurement."], "structure": {"cell": {"a": 4.397, "c": 21.942}, "sites": [["Hf", "1a", 0, 0, 0], ["Hf", "2e", 0, 0.5, 0.5], ["Hf", "2g", 0, 0, 0.1977], ["Hf", "2g", 0, 0, 0.3993], ["Hf", "4i", 0, 0.5, 0.0962], ["Hf", "4i", 0, 0.5, 0.2983], ["In", "2h", 0.5, 0.5, 0.1976], ["In", "2h", 0.5, 0.5, 0.3992], ["Al", "1c", 0.5, 0.5, 0]], "relaxed_in": "r²SCAN", "starting_structure": "a calculated one from the Alexandria database"}, "values": {"unscreened_plasma_energy_of_free_electrons_eV": 3.18, "least_unscreened_plasma_energy_over_polarisations_eV": 3.03, "polarisation_of_plasmon_and_onset": "none, as they are those of the mean ε", "lowest_plasmon_eV": 14.6, "interband_onset_eV": null, "reflectance_percent": {"450 nm": 54, "550 nm": 58, "633 nm": 65, "650 nm": 65}, "permittivity_at_633_nm": {"ε1": -9.3, "ε2": 25}, "dip_in_reflectance": {"wavelength_nm": 720, "reflectance_percent": 58}, "interband_ε2": {"0.5 eV": 57, "0.75 eV": 56, "1 eV": 56, "1.25 eV": 43, "1.5 eV": 31, "2 eV": 22, "3 eV": 14, "5 eV": 7.5}, "plasmonic_quality_−ε1/ε2_at_633_nm": 0.37, "colour_CIELAB": {"L*": 81, "a*": 2, "b*": 4, "C*": 5}, "sunlight_absorbed_by_an_opaque_piece_percent": 38, "daylight_through_a_10_nm_film_percent": 22, "width_of_hyperbolic_range_eV": 0.0, "absorption_of_a_small_sphere_in_water_um2_per_um3": {"400 to 700 nm": 15, "700 to 1350 nm": 4.0}, "mean_interband_ε2_from_800_to_2500_nm": 49}, "ground_state": {"method": "r²SCAN", "program": "dft", "energy_above_hull_meV_per_atom": 5, "magnetic_order": "none"}, "notes_on_the_results": {"notes": ["The free electrons' plasma energy is 3.18 eV (3.2 across c and 3.0 along c). The mean ε₁ first rises through zero at 0.47 eV, but with an ε₂ of 66 that is too damped to count as a plasmon. The lowest zero that is sharp, or has little loss, is the plasmon at 14.60 eV.", "Up to 8 eV, the mean ε₂ of the transitions between bands has a local peak of 9.4 at 7.3 eV. It is already over 1 at 0.3 eV, the lowest energy that is looked at, so no onset is given. A clear window, in which it stays under 1 just above the plasmon, is looked for only where the plasmon lies under 5 eV.", "The absorption of a small sphere of it in water has no strong, clear peak between 0.5 and 5 eV, but rises to 71 μm² per μm³ by 5 eV. The sphere's plasmon needs ε₁ near −3.5 and a small ε₂."]}, "run_times": {"this_property": ["r²SCAN single point with independent-particle optics (20 atoms, 144 k-points, 36-point k-mesh for the optics, 420 bands, k·p interpolation between the k-points): 7.0 min on 4 vCPUs (Intel Xeon)."]}}